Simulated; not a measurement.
{"formula": "MnSO4·H2O", "space_group": "C2/c", "property": "phonon spectrum", "method": {"name": "harmonic phonons by finite displacements in r²SCAN+U", "program": "The DFT code for the forces and phonopy 4.13 for the dynamical matrices, with our own scripts for the force constants, their interpolation and the sums", "known_error": "In our tests of r²SCAN on magnetic insulators, mostly with a U, the highest optical frequency at Γ, without any longitudinal shift, was typically 1% from the measured one and at worst 35% (17 crystals), and the entropy, which lacks the spins' part, up to 22% too low (4). Those tests had phonopy's usual interpolation, and not this one, which hasn't been tested against measurement. It's least sure for the softest sound waves, which it can make too stiff or too soft, and so for the displacements, above all in layers, chains or molecules."}, "notes": ["The force constants are from frozen waves at 6 distinct wavevectors, on a superlattice that is at least 10 Å across. One further wave was calculated apart, and the interpolation doesn't use it.", "The LO–TO splitting is from Born charges and ε∞ found by perturbation theory with PBEsol+U, on the crystal as relaxed in PBEsol+U, with a U of 3.9 eV on Mn, so the longitudinal modes and the highest frequency are less sure than the rest.", "The optical frequencies at Γ are without the shift of the longitudinal modes.", "The sums over the modes are given whether or not the crystal survives to each temperature, and leave out anharmonicity, thermal expansion and the spins' part.", "An instability between the calculated wavevectors could be missed, as could a weak one to a uniform strain.", "The Debye temperature is that of a Debye spectrum with the same mean frequency, and can lie far from the usual one, which rests on the sound waves.", "Wavevectors q are in the reciprocal axes of the conventional cell. After ≡ comes the shortest equivalent one.", "The remaining notes are on the crystal's structure and ground state.", "In our tests on oxides of divalent Mn or Ni, the gap in r²SCAN with a U was mostly too narrow, by up to 1.8 eV.", "r²SCAN+U can choose the wrong magnetic order, or give one to a crystal that really has none."], "structure": {"cell": {"a": 6.924, "b": 7.915, "c": 7.806, "beta": 115.56}, "sites": [["Mn", "4c", 0.25, 0.25, 0], ["H", "8f", 0.09, 0.0341, 0.7111], ["S", "4e", 0, 0.4107, 0.25], ["O", "4e", 0, 0.8935, 0.25], ["O", "8f", 0.0186, 0.3047, 0.1032], ["O", "8f", 0.193, 0.4791, 0.8365]], "relaxed_in": "r²SCAN+U (U = 1.7 eV on Mn)", "starting_structure": "a measured one from the Crystallography Open Database"}, "values": {"has_imaginary_modes": false, "highest_frequency_cm-1": 3451, "optical_frequencies_at_gamma_cm-1": [54, 86, 87, 94, 120, 121, 141, 163, 169, 192, 202, 207, 208, 221, 252, 266, 267, 268, 297, 302, 303, 413, 418, 491, 507, 565, 569, 597, 608, 611, 612, 672, 672, 853, 898, 905, 936, 994, 997, 1062, 1067, 1087, 1107, 1148, 1194, 1560, 1571, 3332, 3344, 3352, 3355], "highest_longitudinal_frequency_at_gamma_cm-1": 3450, "frequencies_at_zone_boundary_cm-1": {"q = (1/2, 1/2, 1/2)": [46, 62, 73, 91, 92, 96, 112, 137, 139, 148, 153, 189, 199, 208, 215, 216, 240, 242, 273, 278, 278, 297, 301, 318, 411, 411, 485, 494, 595, 604, 608, 613, 630, 631, 637, 660, 872, 872, 925, 928, 993, 997, 1064, 1067, 1118, 1124, 1162, 1219, 1568, 1571, 3331, 3337, 3377, 3387], "q = (0, 0, 1/2)": [48, 48, 73, 73, 89, 89, 100, 100, 130, 130, 164, 164, 185, 185, 211, 211, 248, 248, 267, 267, 285, 285, 317, 317, 415, 415, 499, 499, 570, 570, 605, 605, 611, 611, 674, 674, 887, 887, 925, 925, 996, 996, 1069, 1069, 1098, 1098, 1206, 1206, 1566, 1566, 3337, 3337, 3356, 3356], "q = (1/2, 1/2, 0)": [55, 61, 80, 97, 105, 106, 116, 126, 139, 142, 156, 183, 188, 207, 208, 225, 243, 251, 264, 269, 285, 294, 308, 313, 410, 411, 486, 492, 594, 605, 608, 612, 631, 634, 640, 646, 887, 898, 899, 938, 994, 995, 1054, 1072, 1103, 1137, 1177, 1199, 1562, 1576, 3330, 3340, 3373, 3387], "q = (1, 0, 0) ≡ (0, 1, 0)": [67, 81, 89, 94, 109, 121, 125, 129, 134, 149, 162, 172, 189, 195, 218, 219, 238, 247, 260, 270, 276, 301, 307, 313, 409, 410, 506, 518, 565, 568, 594, 604, 614, 614, 661, 672, 852, 900, 900, 942, 993, 997, 1055, 1077, 1126, 1168, 1168, 1169, 1570, 1589, 3339, 3353, 3354, 3361], "q = (1, 0, 1/2)": [89, 89, 106, 106, 110, 110, 125, 125, 130, 130, 171, 171, 188, 188, 222, 222, 250, 250, 255, 255, 286, 286, 310, 310, 408, 408, 512, 512, 567, 567, 599, 599, 614, 614, 667, 667, 875, 875, 926, 926, 995, 995, 1065, 1065, 1134, 1134, 1181, 1181, 1580, 1580, 3346, 3346, 3357, 3357]}, "dispersion_cm-1": {"(ζ, 0, 0)": {"ζ = 0": [0, 0, 0, 54, 86, 87, 94, 121, 131, 143, 163, 169, 202, 207, 208, 220, 221, 255, 266, 268, 295, 302, 303, 324, 413, 418, 491, 507, 565, 591, 608, 611, 612, 616, 672, 672, 898, 905, 912, 936, 994, 997, 1062, 1087, 1107, 1119, 1171, 1194, 1560, 1571, 3332, 3344, 3355, 3422], "ζ = 1/2*": [67, 75, 91, 100, 104, 108, 113, 125, 134, 135, 163, 175, 192, 207, 207, 229, 237, 244, 276, 277, 279, 298, 309, 310, 410, 412, 487, 494, 595, 596, 613, 614, 632, 636, 638, 643, 890, 897, 899, 941, 994, 996, 1054, 1083, 1123, 1136, 1169, 1184, 1563, 1576, 3329, 3341, 3373, 3395], "ζ = 1": [67, 81, 89, 94, 109, 121, 125, 129, 134, 149, 162, 172, 189, 195, 218, 219, 238, 247, 260, 270, 276, 301, 307, 313, 409, 410, 506, 518, 565, 568, 594, 604, 614, 614, 661, 672, 852, 900, 900, 942, 993, 997, 1055, 1077, 1126, 1168, 1168, 1169, 1570, 1589, 3339, 3353, 3354, 3361]}, "(0, ζ, 0)": {"ζ = 0": [0, 0, 0, 54, 86, 89, 94, 120, 121, 141, 164, 169, 192, 202, 208, 221, 234, 252, 267, 268, 291, 297, 303, 313, 413, 418, 491, 511, 565, 569, 597, 608, 612, 618, 672, 672, 853, 898, 905, 936, 997, 1000, 1062, 1067, 1087, 1148, 1181, 1194, 1560, 1573, 3332, 3352, 3355, 3361], "ζ = 1/2*": [47, 60, 85, 89, 92, 106, 114, 118, 128, 138, 160, 172, 177, 205, 210, 224, 233, 256, 258, 273, 280, 299, 306, 311, 412, 413, 498, 513, 562, 570, 595, 606, 612, 617, 668, 672, 854, 899, 902, 940, 996, 997, 1060, 1074, 1104, 1159, 1177, 1178, 1564, 1580, 3335, 3352, 3356, 3360], "ζ = 1": [67, 81, 89, 94, 109, 121, 125, 129, 134, 149, 162, 172, 189, 195, 218, 219, 238, 247, 260, 270, 276, 301, 307, 313, 409, 410, 506, 518, 565, 568, 594, 604, 614, 614, 661, 672, 852, 900, 900, 942, 993, 997, 1055, 1077, 1126, 1168, 1168, 1169, 1570, 1589, 3339, 3353, 3354, 3361]}, "(0, 0, ζ)": {"ζ = 0": [0, 0, 0, 54, 87, 88, 94, 121, 136, 144, 163, 169, 202, 203, 207, 208, 221, 263, 266, 268, 268, 302, 303, 326, 413, 418, 491, 507, 565, 574, 602, 608, 611, 612, 672, 676, 879, 898, 905, 936, 994, 997, 1062, 1080, 1087, 1107, 1194, 1212, 1560, 1571, 3332, 3344, 3355, 3355], "ζ = 1/4*": [28, 35, 52, 64, 85, 85, 101, 109, 135, 147, 151, 173, 187, 195, 209, 212, 232, 259, 267, 267, 275, 295, 310, 323, 414, 417, 493, 505, 566, 573, 603, 607, 611, 611, 673, 676, 882, 892, 914, 933, 995, 997, 1064, 1076, 1091, 1105, 1198, 1211, 1561, 1570, 3334, 3342, 3355, 3355], "ζ = 1/2": [48, 48, 73, 73, 89, 89, 100, 100, 130, 130, 164, 164, 185, 185, 211, 211, 248, 248, 267, 267, 285, 285, 317, 317, 415, 415, 499, 499, 570, 570, 605, 605, 611, 611, 674, 674, 887, 887, 925, 925, 996, 996, 1069, 1069, 1098, 1098, 1206, 1206, 1566, 1566, 3337, 3337, 3356, 3356]}}, "density_of_states": {"bin_width_cm-1": 200, "percent_of_modes": [25, 20, 12, 11, 11, 10, 1, 4, 0, 0, 0, 0, 0, 0, 0, 0, 7, 0]}, "mean_frequency_cm-1": 742, "mean_frequency_by_element_cm-1": {"Mn": 183, "H": 1689, "S": 684, "O": 487}, "debye_temperature_of_the_mean_frequency_K": 1423, "widest_gap_cm-1": 1740, "branch_groups": [{"branches": 24, "range_cm-1": [0, 352], "kinetic_energy_percent": {"O": 64, "Mn": 25}}, {"branches": 2, "range_cm-1": [408, 418], "kinetic_energy_percent": {"O": 99}}, {"branches": 2, "range_cm-1": [481, 518], "kinetic_energy_percent": {"O": 93}}, {"branches": 8, "range_cm-1": [562, 683], "kinetic_energy_percent": {"O": 62, "H": 20, "S": 17}}, {"branches": 4, "range_cm-1": [852, 942], "kinetic_energy_percent": {"H": 92}}, {"branches": 2, "range_cm-1": [992, 1000], "kinetic_energy_percent": {"O": 95}}, {"branches": 6, "range_cm-1": [1054, 1233], "kinetic_energy_percent": {"O": 56, "S": 43}}, {"branches": 2, "range_cm-1": [1560, 1589], "kinetic_energy_percent": {"H": 93}}, {"branches": 4, "range_cm-1": [3329, 3451], "kinetic_energy_percent": {"H": 94}}], "zero_point_energy_meV_per_atom": 138.0, "vibrational_free_energy_meV_per_atom": {"50 K": 138, "100 K": 136, "200 K": 128, "298 K": 114, "600 K": 45, "1000 K": -94}, "vibrational_entropy_J_per_K_mol_atoms": {"50 K": 1.4, "100 K": 4.6, "200 K": 10.8, "298 K": 16.0, "600 K": 27.9, "1000 K": 38.5}, "isochoric_heat_capacity_J_per_K_mol_atoms": {"50 K": 2.9, "100 K": 6.7, "200 K": 11.4, "298 K": 14.4, "600 K": 19.4, "1000 K": 21.8}, "isochoric_specific_heat_at_298_K_J_per_g_K": 0.768, "mean_on_site_force_constant_N_per_m": {"Mn": 144, "H": 251, "S": 1234, "O": 399}, "rms_displacement_along_one_axis_at_298_K_Å": {"Mn": 0.104, "H": 0.18, "S": 0.096, "O": 0.127}, "rms_displacement_along_one_axis_at_0_K_Å": {"Mn": 0.048, "H": 0.138, "S": 0.044, "O": 0.067}, "rms_displacement_by_axis_at_298_K_Å": {"Mn": {"a": 0.102, "b": 0.105, "c": 0.1}, "H": {"a": 0.181, "b": 0.181, "c": 0.181}, "S": {"a": 0.083, "b": 0.093, "c": 0.097}, "O": {"a": 0.108, "b": 0.131, "c": 0.132}}}, "measured": ["Measured: standard entropy 156 J/(mol K) for MnSO4(H2O)1 (monoclinic, 298 K)."], "ground_state": {"method": "r²SCAN+U", "program": "dft", "energy_above_hull_meV_per_atom": 0, "magnetic_order": "antiferromagnetic"}, "notes_on_the_results": {"notes": ["For the interpolation, each force constant, apart from the dipoles' part, which is summed by Ewald's method, is shared among its pair's periodic images, with weights that fall as the seventh power of their distance, and the shares are then adjusted to meet Born and Huang's conditions of rotational invariance and zero stress. That leaves the modes at the superlattice's own wavevectors as they were calculated.", "Calculated apart, the lowest mode is 38 cm⁻¹ at q = (0, 1/3, 0), where the interpolation gives 31.", "The zone's boundary is listed only where a wave doubles the cell. The softest mode there has 57% of its kinetic energy on O, 22% on S and 21% on Mn. O moves furthest.", "The forces are those of its calculated antiferromagnetic order at 0 K.", "The dispersion's lines are in the reciprocal axes of the conventional cell, and run from Γ up to the wave that doubles the primitive cell. A point with * is interpolated, which is least sure for the lowest branches, and can make a real mode imaginary, or an imaginary one real. At ζ = 0 the longitudinal modes have their shift for that direction."]}, "run_times": {"this_property": ["r²SCAN+U single point, 150 runs (spin-polarised): from 9 s (36 atoms, 32 k-points) to 75 s (108 atoms, 12 k-points) on 16 vCPUs, summing to 62 min.", "PBEsol+U single point (36 atoms, 24 k-points, spin-polarised): 19 s on 4 vCPUs (AMD EPYC).", "PBEsol+U single point (36 atoms, 120 k-points, spin-polarised): 19 s on 16 vCPUs (AMD EPYC).", "PBEsol+U relaxation (36 atoms, 24 k-points, spin-polarised, 7 steps): 17 s on 16 vCPUs (AMD EPYC).", "PBEsol+U single point with band energies, 2 runs (36 atoms, 120 k-points, spin-polarised): 21 s (bands at 20 k-points) and 40 s (bands at 71 k-points) on 16 vCPUs (AMD EPYC).", "PBEsol+U DFPT permittivity and Born charges with their ground state (36 atoms, 24 k-points, further k-points of its own for the field's response, spin-polarised): 41 s on 16 vCPUs (AMD EPYC).", "phonopy, phonon spectrum and thermal properties from given force constants (18 atoms): 7 s on 4 vCPUs (AMD EPYC).", "phonopy, phonon spectrum and thermal properties from given force constants (18 atoms): 53 s on 1 vCPU (Intel Xeon).", "phonopy, phonon density of states from given force constants (18 atoms): 20 s on 1 vCPU (Intel Xeon).", "phonopy, phonon dispersion from given force constants (18 atoms): 1 s on 1 vCPU (Intel Xeon).", "Together these used 17 vCPU-hours."]}}